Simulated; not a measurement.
{"formula": "Ag2HgSiSeS3", "space_group": "Cm", "property": "elastic stiffness", "method": {"name": "r²SCAN, from the stresses under strains of about 1% with the atoms relaxed, at 0 K", "program": "dft", "known_error": "In our tests of r²SCAN on semiconductors and insulators without moments, the bulk modulus was typically 6% from the measured one (167 crystals), and the shear modulus 4%, mostly too high (57)."}, "notes": ["The constants are the independent ones, in Voigt's notation, with x along a and y in the plane of a and b.", "The first three moduli are a polycrystal's, as Hill's means of Reuss's and Voigt's bounds, and they give the sound speeds and the Debye temperature. The hydrostatic bulk modulus is a single crystal's, in the limit of zero pressure. The minimum conductivity is Cahill's estimate of what vibrations alone would carry in the same solid fully disordered, at high temperature, and isn't the crystal's.", "An elastically stable crystal can still have unstable vibrations.", "The values leave out spin–orbit coupling.", "The remaining notes are on the crystal's structure and ground state.", "r²SCAN puts Cu's and Ag's filled d levels too high, so such a compound's gap is typically 0.6 to 1.1 eV too narrow, and can close."], "structure": {"cell": {"a": 8.042, "b": 7.894, "c": 7.048, "beta": 124.17}, "sites": [["Ag", "4b", 0, 0.2235, 0], ["Hg", "2a", 0.4658, 0, 0.4936], ["Si", "2a", 0.9671, 0, 0.4786], ["Se", "2a", 0.3106, 0, 0.7364], ["S", "2a", 0.8572, 0, 0.6923], ["S", "4b", 0.3718, 0.2835, 0.2588]], "relaxed_in": "r²SCAN", "starting_structure": "a calculated one from the Open Quantum Materials Database"}, "values": {"bulk_modulus_GPa": 53.7, "shear_modulus_GPa": 15.7, "young_modulus_GPa": 42.9, "poisson_ratio": 0.37, "elastically_stable": true, "elastic_constants_GPa": {"C11": 93.7, "C12": 36.0, "C13": 51.2, "C22": 68.9, "C23": 42.0, "C33": 69.1, "C44": 21.5, "C55": 17.0, "C66": 10.2, "C15": 0.8, "C25": 2.0, "C35": 1.7, "C46": 0.3}, "density_g_per_cm3": 5.56, "hydrostatic_bulk_modulus_GPa": 52.9, "bulk_modulus_bounds_GPa": [52.9, 54.5], "shear_modulus_bounds_GPa": [14.8, 16.6], "universal_anisotropy_index": 0.62, "bulk_over_shear_modulus": 3.42, "young_moduli_along_x_y_z_GPa": [55.2, 42.9, 32.0], "linear_compressibilities_along_x_y_z_per_TPa": [3.87, 8.65, 6.39], "longitudinal_sound_speed_km_per_s": 3.66, "transverse_sound_speed_km_per_s": 1.68, "mean_sound_speed_km_per_s": 1.89, "debye_temperature_K": 198, "minimum_lattice_thermal_conductivity_W_per_m_K": 0.48}, "ground_state": {"method": "r²SCAN", "program": "dft", "energy_above_hull_meV_per_atom": 29, "magnetic_order": "none"}, "run_times": {"this_property": ["r²SCAN relaxation in a fixed cell for the elastic constants, 4 runs (8 atoms, 288 k-points): from 57 s (5 steps) to 3.2 min (6 steps) on 4 vCPUs, summing to 7.5 min.", "r²SCAN relaxation in a fixed cell for the elastic constants, 5 runs (8 atoms, 288 k-points): from 18 s (4 steps) to 56 s (6 steps) on 16 vCPUs, summing to 2.8 min.", "r²SCAN single point for the elastic constants (8 atoms, 288 k-points): 8 s on 16 vCPUs (AMD EPYC).", "Together these used 77 vCPU-minutes."]}}